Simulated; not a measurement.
{"formula": "Nb2Ni3S8", "space_group": "Pbam", "property": "dielectric response", "method": {"name": "r²SCAN perturbation theory, at 0 K", "program": "dft", "known_error": "In our tests against measurements, in r²SCAN, electronic permittivities over 5, in transition metals' compounds, were typically 16% too high (12 crystals), and static ones under 20 in those compounds were 13% off (10, mostly measured at room temperature)."}, "notes": ["In our tests on crystals that have gaps under 1.5 eV and no Pb or Bi, the electronic permittivity was up to 40% off.", "The indices and the reflectance, at normal incidence, hold well below the gap and above the vibrations, and the polarisability is by Clausius and Mossotti's relation. A single permittivity is a mean over directions, and the single index and the reflectance follow from the mean electronic permittivity. The principal indices are listed lowest first, and the birefringence is their spread.", "Tensors have x along a and y in the plane of a and b, and a Born tensor is that of the atom at its site's listed position, with a row for each direction of the field. An element's sites are numbered in the structure's order.", "The listed frequencies are harmonic, at Γ and transverse, with each degenerate set given once. Stability away from Γ wasn't calculated."], "caution": "Some of these results are doubtful; see the notes after them.", "structure": {"cell": {"a": 10.369, "b": 14.232, "c": 3.332}, "sites": [["Ni", "2a", 0, 0, 0], ["Ni", "4g", 0.1482, 0.267, 0], ["Nb", "4h", 0.1878, 0.8742, 0.5], ["S", "4g", 0.0138, 0.8451, 0], ["S", "4g", 0.2119, 0.0004, 0], ["S", "4h", 0.0791, 0.3594, 0.5], ["S", "4h", 0.2326, 0.7079, 0.5]], "relaxed_in": "r²SCAN", "starting_structure": "a calculated one from the Open Quantum Materials Database"}, "values": {"static_permittivity": 15.6, "electronic_permittivity": 14.0, "ionic_permittivity": 1.58, "refractive_index": 3.74, "principal_refractive_indices": [3.523, 3.545, 4.131], "birefringence": 0.608, "reflectance_below_the_gap": 0.335, "electronic_polarisability_Å3_per_formula_unit": 47.7, "static_permittivity_tensor": [[13.5, 0, 0], [0, 13.7, 0], [0, 0, 19.6]], "electronic_permittivity_tensor": [[12.4, 0, 0], [0, 12.6, 0], [0, 0, 17.1]], "born_charges_e": [{"site": "Ni1", "mean": -1.16, "tensor": [[-1.95, 0.2, 0], [-0.49, -0.49, 0], [0, 0, -1.05]]}, {"site": "Ni2", "mean": -0.2, "tensor": [[-0.69, 0.13, 0], [-0.24, -0.59, 0], [0, 0, 0.69]]}, {"site": "Nb", "mean": 3.34, "tensor": [[2.44, -1.66, 0], [-1.45, 2.89, 0], [0, 0, 4.69]]}, {"site": "S1", "mean": -0.49, "tensor": [[-0.08, -0.09, 0], [-0.13, -0.29, 0], [0, 0, -1.11]]}, {"site": "S2", "mean": -1.02, "tensor": [[-0.14, 0.45, 0], [0.5, -1.2, 0], [0, 0, -1.71]]}, {"site": "S3", "mean": -0.7, "tensor": [[-0.7, -0.14, 0], [-0.23, -0.39, 0], [0, 0, -1.02]]}, {"site": "S4", "mean": -0.35, "tensor": [[0.14, 0.26, 0], [0.26, -0.18, 0], [0, 0, -1.02]]}], "infrared_active_frequencies_cm-1": [78, 90, 99, 99, 118, 153, 164, 167, 184, 194, 205, 226, 252, 273, 275, 288, 295, 296, 333, 337, 340, 341, 357, 358, 378, 385, 398, 399, 409, 413, 419, 425], "permittivity_that_each_adds": [0.0, 0.0, 0.08, 0.03, 0.0, 0.39, 0.01, 0.09, 0.01, 0.0, 0.2, 0.11, 0.01, 0.0, 0.02, 0.02, 0.01, 0.01, 0.02, 0.32, 0.11, 0.0, 0.03, 0.01, 0.0, 0.0, 0.0, 0.0, 0.04, 0.05, 0.0, 0.0], "other_optical_frequencies_cm-1": [39, 42, 63, 65, 78, 98, 98, 107, 112, 125, 130, 140, 150, 212, 225, 245, 251, 252, 261, 270, 272, 275, 275, 296, 296, 298, 306, 320, 321, 326, 327, 336, 338, 338, 339, 361, 368, 394, 399, 405, 409, 416, 422], "highest_polar_longitudinal_frequency_cm-1": 425}, "ground_state": {"method": "r²SCAN", "program": "dft", "energy_above_hull_meV_per_atom": 0, "magnetic_order": "none"}, "notes_on_the_results": {"notes": ["The k-mesh may be coarse for the vibrations. It wasn't refined further, since a small error in their forces would change the static permittivity by under 4%.", "The least direct gap is only 0.64 eV in r²SCAN, whose gaps are usually too narrow, so the electronic permittivity and the figures that grow with it may be too large. In our tests r²SCAN's ε∞ was 7% above measurement in GaAs, but 29% in Cu₂O, whose band edge has d states.", "Of the 1.58 that the ions add to the mean permittivity, 0.39 comes from the vibration at 153 cm⁻¹ (kinetic energy 59% Ni, 28% Nb and 13% S), 0.32 from that at 337 cm⁻¹ (59% S and 37% Nb) and 0.20 from that at 205 cm⁻¹ (44% Nb, 33% Ni and 23% S). The polar vibrations' mean frequency, weighted by what each adds and taken over inverse squares, is 204 cm⁻¹. That leaves out those under 99 cm⁻¹, which together add only 0.08.", "The lowest optical vibration's kinetic energy is 44% S, 33% Nb and 23% Ni, and the highest one's 68% S, 17% Nb and 15% Ni.", "The structure's symmetry forbids piezoelectricity.", "The remaining notes are on the crystal's structure and ground state.", "In r²SCAN, a gap as narrow as this crystal's is often half the real one, or less."]}, "run_times": {"this_property": ["r²SCAN DFPT Γ-point phonons, permittivity and Born charges with their ground state (26 atoms, 84 k-points, further k-points of its own for the field's response): 7.0 min on 16 vCPUs (Intel Xeon)."]}}